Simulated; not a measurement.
{"formula": "Cs2Zn5(HPO4)6·4H2O", "space_group": "P-1", "property": "band gap", "method": {"name": "HSE06, without phonons or spin–orbit coupling, but for the values that name the coupling", "program": "dft"}, "notes": ["HSE06's band edges were sought on its k-mesh, at points where the ground state's bands lie at or near their edges, and where its own levels pointed to a narrower gap. So a place that symmetry doesn't fix is usually taken from those bands, and is only rough.", "Coordinates of k are in the reciprocal axes of the conventional cell."], "caution": "The crystal's structure or ground state is in some doubt; see the notes after the results.", "values": {"band_gap_eV": 6.4, "gap_type": "indirect", "valence_top_at": "near k = (0.19, −0.28, 0.5)", "conduction_bottom_at": "Γ", "least_direct_gap_eV": 6.47, "least_direct_gap_at": "Γ", "band_gap_with_spin_orbit_eV": 6.4}, "structure": {"cell": {"a": 8.27, "b": 9.663, "c": 9.889, "alpha": 111.15, "beta": 111.89, "gamma": 97.14}, "sites": [["Cs", "2i", 0.4795, 0.9934, 0.7665], ["Zn", "1a", 0, 0, 0], ["Zn", "2i", 0.0508, 0.6631, 0.223], ["Zn", "2i", 0.4287, 0.3279, 0.5729], ["H", "2i", 0.0382, 0.8762, 0.5249], ["H", "2i", 0.1043, 0.8385, 0.786], ["H", "2i", 0.1477, 0.7603, 0.9029], ["H", "2i", 0.1283, 0.5504, 0.6457], ["H", "2i", 0.2108, 0.2684, 0.0509], ["H", "2i", 0.2416, 0.2695, 0.2166], ["H", "2i", 0.4171, 0.5645, 0.8956], ["P", "2i", 0.1271, 0.0139, 0.3649], ["P", "2i", 0.2262, 0.5487, 0.4628], ["P", "2i", 0.3163, 0.5633, 0.072], ["O", "2i", 0.0219, 0.898, 0.6267], ["O", "2i", 0.0388, 0.5251, 0.3272], ["O", "2i", 0.0701, 0.8637, 0.3798], ["O", "2i", 0.1244, 0.9781, 0.2027], ["O", "2i", 0.1526, 0.8599, 0.9004], ["O", "2i", 0.1831, 0.3991, 0.9638], ["O", "2i", 0.2243, 0.2023, 0.1077], ["O", "2i", 0.2217, 0.6124, 0.6319], ["O", "2i", 0.2378, 0.6821, 0.1538], ["O", "2i", 0.2674, 0.393, 0.424], ["O", "2i", 0.3117, 0.1146, 0.5101], ["O", "2i", 0.3696, 0.6313, 0.9658], ["O", "2i", 0.3702, 0.6781, 0.4823], ["O", "2i", 0.4892, 0.5528, 0.1961]], "relaxed_in": "r²SCAN+rVV10", "starting_structure": "a calculated one from the Materials Project"}, "ground_state": {"method": "r²SCAN+rVV10", "program": "dft", "energy_above_hull_meV_per_atom": 4, "band_gap_eV": 5.0, "magnetic_order": "none"}, "notes_on_the_results": {"notes": ["Spin–orbit coupling doesn't change the gap in r²SCAN on this structure, and so is taken not to change HSE06's.", "The remaining notes are on the crystal's structure and ground state.", "Learned potentials relaxed some other structures of this formula and put them higher, and DFT didn't calculate them, so one may still be lower."], "on_the_method": {"known_error": "In our tests on 19 crystals other than halides to which it gave over 6 eV, HSE06 missed the measured gap, mostly an edge of absorption, by 0.65 eV on average, and was usually too narrow."}}, "run_times": {"this_property": ["HSE06 single point with band energies (55 atoms, 8 k-points, bands at 6 k-points): 33 s on 32 vCPUs (AMD EPYC).", "r²SCAN single point, 2 runs (55 atoms): 13 s (18 k-points) and 29 s (64 k-points) on 16 vCPUs (AMD EPYC).", "r²SCAN single point with band energies, 2 runs (55 atoms, 18 k-points): 33 s (bands at 53 k-points) and 39 s (bands at 77 k-points) on 16 vCPUs (AMD EPYC).", "r²SCAN+SOC single point with band energies (55 atoms, 18 k-points, with a search for the band edges over many further k-points): 46 s on 16 vCPUs (AMD EPYC).", "Together these used 60 vCPU-minutes.", "Of these, the runs added for a study of the band edges with spin–orbit coupling (methods run: r²SCAN, r²SCAN+SOC) used 43 vCPU-minutes.", "A calculation may also rest on runs that weren't added for it."]}}